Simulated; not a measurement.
{"formula": "MnAu6In2", "space_group": "P4_2/mnm", "property": "Bader charges", "method": {"name": "r²SCAN, with Bader's analysis of the density", "program": "our DFT code", "known_error": "In our tests on over 100 crystals, our DFT code's and VASP's mean charges of an element differed by 0.01 e in the median, and by about 0.3 e at most, in perchlorates, where our DFT code's match a calculation with all the electrons."}, "notes": ["Sites are numbered by element in the order of the structure's list, and are given only where an element's atoms differ by 0.05 e or more.", "A Bader charge is not an oxidation state: in a salt it's usually smaller, and in an alloy it also counts how the atoms share the space.", "Our own script averages the atoms' charges, and gives any maximum of the density on a bond between two like atoms of a non-metal or metalloid to those atoms.", "Electrons between the atoms, as in an electride, count as an atom's unless the density has a maximum there.", "The values leave out spin–orbit coupling.", "The remaining notes are on the crystal's structure and ground state.", "r²SCAN can give a metal moments that are too large, or that the real one lacks, and can choose the wrong order."], "caution": "The crystal's structure or ground state is in some doubt; see the notes after the results.", "values": {"mean_charges_e": {"Mn": 0.98, "Au": -0.45, "In": 0.86}, "charges_of_unlike_sites_e": {"Au1": -0.54, "Au2": -0.4}, "mean_basin_volumes_Å3": {"Mn": 11.6, "Au": 20.1, "In": 15.4}}, "structure": {"cell": {"a": 8.709, "c": 4.299}, "sites": [["Mn", "2a", 0, 0, 0], ["Au", "4f", 0.3539, 0.3539, 0], ["Au", "8i", 0.0117, 0.3276, 0], ["In", "4g", 0.3169, 0.6831, 0]], "relaxed_in": "r²SCAN", "starting_structure": "a calculated one from the Alexandria database"}, "ground_state": {"method": "r²SCAN", "program": "our DFT code", "energy_above_hull_meV_per_atom": 66, "magnetic_order": "antiferromagnetic"}, "notes_on_the_results": {"notes": ["The remaining notes are on the crystal's structure and ground state.", "In its magnetic order, a distortion strains the crystal by up to 1.0%, which is averaged out in the structure that is given."]}, "run_times": {"this_property": ["Our DFT code, r²SCAN single point with Bader charges (36 atoms, 128 k-points, spin-polarised): 3.2 min on 16 vCPUs (Intel Xeon)."]}}